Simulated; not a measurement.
{"material": "amorphous B₆₉H₂₆N₅ at 1.470 g/cm³", "family": "covalent amorphous films", "design": {"base": "B", "second": "H", "second_percent": 26, "third": "N", "third_percent": 5, "fourth": null, "fourth_percent": 0, "packing": 66}, "nominal_atomic_percent": {"B": 69.0, "H": 26.0, "N": 5.0}, "method": "Learned potentials (NEPs) cooled 6 melts of about 121 atoms (starting temperature 2000 to 2400 K) at 4.4 to 73 K/ps, at the design's density. Of several coolings of each, the amorphous one of lowest energy was annealed by the learned potential PET-MAD. The amorphous ones were 6 from NEP89. r²SCAN+rVV10 then relaxed each glass's atoms at 0 K. Springs hindered gas molecules from forming while it was hot, and where there is Si they also hinder any O from bonding to C or H. The density is an input. So fast a quench leaves far more dangling bonds than a real film has, and the composition may really crystallise or unmix. VASP then calculated the cells in r²SCAN+rVV10 at one k-point, without spin. A cell counts as relaxed if no force is over 0.15 eV/Å. A learned potential proposes how the ions follow a strain or a field, and directions in which it slides are pinned. That can leave one cell's modulus a fifth too high. The moduli are Voigt's averages, an upper bound. Neighbours are counted within 0.4 Å of the sum of their covalent radii but not across four-membered rings, and their means are over the atoms other than hydrogen. The mean bond length averages each kind of bond's median, and leaves out bonds to hydrogen. The formation energy is from the elements' crystals and molecules, whose runs had their own cutoff and k-meshes, with no correction. The electrons' responses are plain r²SCAN's. The spectrum is of independent electrons on a finer mesh, with the empty bands raised by HSE06's shift. The index is at 633 nm, from ε∞ in a finite field, with that spectrum's dispersion. A defect's absorption can pull a cell's index below √ε∞.", "check_against_measurements": {"summary": "Against measurements on deposited films, at their measured densities, this method's mean error, and its root-mean-square error in a change, were: Young's modulus 15% high and 31% (9 cases, and 4 with no value); index 31% high and 76% (10 cases, and 7 with no value); dielectric constant κ 4% low and 23% (13 cases, and 1 with no value). Over amorphous materials of all sorts, they were 1% high and 2% for 50 bond lengths, and 1% high and 13% for 53 coordination numbers. The index did no better than predicting no change. No formation energy or thermal conductivity was compared.", "properties": {"Young's modulus": {"bar": "missed, with an error in a change of 31%, against a bar of 22% and 143% for predicting no change", "least_change_taken_as_resolved": "37%"}, "dielectric constant κ": {"bar": "missed, with an error in a change of 23%, against a bar of 15% and 40% for predicting no change", "least_change_taken_as_resolved": "27%"}, "mean bond length": {"bar": "missed, with an error in a change of 2.7% among films, against a bar of 2% and 22% for predicting no change", "least_change_taken_as_resolved": "4%"}, "mean coordination number": {"bar": "missed, with an error in a change of 13% (15% among films), against a bar of 10% and 69% for predicting no change", "least_change_taken_as_resolved": "17%"}}, "failed": {"refractive index": "an error in a change of 76%, against a bar of 3.5% and 18% for predicting no change"}}, "remarks": ["The cells together hold free molecules, which a real film might lose: 1 H3N."], "density_g_per_cm3": {"mean": 1.47, "standard_error": 0.0, "cells": 5}, "youngs_modulus_gpa": {"mean": 85.218, "standard_error": 3.053, "cells": 5}, "mean_coordination": {"mean": 5.585, "standard_error": 0.036, "cells": 5}, "mean_bond_length_angstrom": {"mean": 1.772, "standard_error": 0.003, "cells": 5}, "formation_energy_ev_per_atom": {"mean": 0.019, "standard_error": 0.004, "cells": 5}, "pressure_gpa": {"mean": -1.827, "standard_error": 0.53, "cells": 5}, "reuss_lower_bound_on_youngs_modulus_gpa": 63.379, "neighbours": {"B": {"B": {"number": 5.225, "median_distance_angstrom": 1.791}, "H": {"number": 0.352, "median_distance_angstrom": 1.191}, "N": {"number": 0.177, "median_distance_angstrom": 1.483}}, "H": {"B": {"number": 0.93, "median_distance_angstrom": 1.191}, "N": {"number": 0.146, "median_distance_angstrom": 1.019}}, "N": {"B": {"number": 2.467, "median_distance_angstrom": 1.483}, "H": {"number": 0.767, "median_distance_angstrom": 1.019}}}, "notes_on_the_results": {"remarks": ["At this density 1 of the 6 melts ended with a large hole, or with no network that runs through the cell in all three directions, and is left out.", "Cell 1 gave no response to a field. Its ε∞ was very uneven or far too large, as a level in the gap can make it, and is left out.", "Cell 2 gave no response to a field. Its ε∞ was very uneven or far too large, as a level in the gap can make it, and is left out.", "Cell 3 gave no response to a field. Its ε∞ was very uneven or far too large, as a level in the gap can make it, and is left out.", "HSE06's highest filled and lowest empty levels at Γ, which may be a defect's, lie 1.14, 1.21, 1.39 eV apart in the cells. It puts the six levels on each side of the gap 0.60 eV further apart, on average, than r²SCAN does."]}, "run_times": ["melt and quenches on learned NEPs in LAMMPS, and an anneal on PET-MAD-S 1.6, 6 runs (120 to 122 atoms): 3,528 to 7,440 s each on 4 vCPUs (AMD EPYC, Intel Xeon).", "r²SCAN+rVV10 relaxation in VASP, 5 runs (120 to 122 atoms): 530 to 1,670 s each on 16 vCPUs (AMD EPYC, Intel Xeon).", "r²SCAN response to a field in VASP, 3 runs (120 to 122 atoms): 1,256 to 1,665 s each on 16 vCPUs (AMD EPYC).", "r²SCAN response to a field in VASP (again, by damped steps, as the Born charges had missed their sum rule), 2 runs (120 to 122 atoms): 3,134 to 3,238 s each on 16 vCPUs (AMD EPYC).", "r²SCAN+rVV10 force constants in VASP, with no result: 460 s on 16 vCPUs (AMD EPYC).", "r²SCAN+rVV10 elastic constants in VASP, 5 runs (120 to 122 atoms): 979 to 1,565 s each on 16 vCPUs (AMD EPYC, Intel Xeon).", "HSE06 levels in VASP, 3 runs (120 to 122 atoms): 55 to 88 s each on 16 vCPUs (AMD EPYC, Intel Xeon).", "r²SCAN optical spectrum in VASP, 3 runs (120 to 122 atoms): 373 to 495 s each on 16 vCPUs (AMD EPYC).", "r²SCAN+rVV10 force constants in VASP, 2 runs (120 to 122 atoms): 688 to 713 s each on 16 vCPUs (Intel Xeon)."]}